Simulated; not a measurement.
{"property": "how strain changes a hop's barrier", "host": "bixbyite In2O3", "formula": "In2O3", "defect": "an interstitial vanadium", "symbol": "V_i", "method": "Plane-wave PAW DFT, in a supercell of 160 sites with one k-point away from Γ, Gaussian smearing of 0.01 eV and no symmetry, at 0 K and without vibrations, dispersion or spin–orbit coupling. The starts are the lowest form and the highest saddle of the lowest path for long-range travel that a search with elastic bands had found in r²SCAN, without strain and with an older build. r²SCAN relaxed the atoms to 0.005 eV/Å without strain, and to 0.01 at each strain of the series. The saddle, to twice those forces, came from a minimum-mode search that tested its curvature and order once but not its ends, and was mostly followed by relaxations across that mode and our own Newton steps along it. HSE06, PBEsol and DD-r²SCAN each moved the atoms again, without strain. Each method has its own lattice and elastic constants, and its cutoff's middle is 570 eV in r²SCAN, 510 eV in HSE06, 510 eV in PBEsol and 570 eV in DD-r²SCAN. DD-r²SCAN is a dielectric-dependent global hybrid on r²SCAN, whose 23.2% of exact exchange is the inverse of r²SCAN's optical permittivity. Each relaxed cell was searched for lower electronic states, with an open shell's net spin held. A strained one starts from the unstrained structure and magnetic order, so another form may come lower under strain. Dipoles come from the stress less the perfect supercell's, averaged over the defect's own symmetry. Charged formation energies have Kumagai and Oba's correction, with r²SCAN's static permittivity and its slope in the strain. Their dipoles take the band edge's own slope, in place of the program's estimated offset. A barrier is a plain difference of energies.", "known_error": "This kind missed its check against measurements. The main methods missed five measured migration volumes, all small, by 93% of their mean size on average. Only one was in a host with a gap, germanium, where r²SCAN has the right sign but over twice the size. No saddle's anisotropy was checked. A migration volume can depend on the supercell's size, mostly in oxides and Ge. In r²SCAN a larger supercell changed 13 of 77 migration volumes by over 10% and 0.5 Å³, with a median of 19% among those. Ten of them were among the 32 in oxides, and two among the five in Ge.", "definitions": "Strain and stress are positive in tension. The conventional cell's a lies along x and its b in the plane of x and y, and tensors are listed as xx, yy, zz, yz, xz and xy. The elastic dipole is minus the formation energy's slope in the strain, with the atoms' chemical potentials fixed. The relaxation volume is that energy's slope in the pressure, where 1 Å³ is 6.24 meV/GPa. It's the crystal's change of volume at a fixed number of sites. An atom's listed neighbours are only its nearest, and may leave out bonds that are over about a tenth longer. A charged defect's values depend on where its electrons go, and have the Fermi level tied to the valence band's top unless they name the conduction band. Where a strain splits either edge, dipoles and slopes take its mean. The barrier is the saddle's energy over the lowest form's, which needn't lie beside it, and leaves out the defect's formation. The migration dipole is the saddle's less the mean over the lowest form's orientations, and a positive migration volume means that pressure raises the barrier. Under biaxial strain the crystal is a film on the named plane with a free face, and under uniaxial stress a bar along the named direction with free sides, both by linear elasticity. Slopes are for the printed orientation under each equivalent plane or direction. The series takes at each sign the one that lowers the energy most, as if the defect could turn, and does so for the form and the saddle separately, so it gives the easiest copy of this hop, which needn't be enough for long-range travel. The barrier's slopes hold only while a strain splits the lowest form's orientations by less than kT.", "notes": ["This charge needn't be the stable one at a given Fermi level.", "All the methods share a supercell and k-point that needn't have the host's symmetry. Where an unpaired electron has nearly equal orbitals to choose from, that can pick one or turn the dipole.", "In PBEsol the program doubted the state or energy of the lowest form (changed_orbitals).", "HSE06 has no value for the saddle, since an atom moved 0.65 Å from r²SCAN's structure.", "DD-r²SCAN has no value for the saddle, since an atom moved 0.60 Å from r²SCAN's structure.", "At a volume change of -1.5% in r²SCAN, the saddle may have changed its form, as an atom moved 0.51 Å and its energy is 98 meV lower than the stresses account for.", "At a biaxial strain of -2% in r²SCAN, the saddle may have changed its form, as an atom moved 0.53 Å.", "At a biaxial strain of -1% in r²SCAN, the saddle may have changed its form, as an atom moved 0.54 Å and its energy is 128 meV lower than the stresses account for.", "At a uniaxial strain of -1% in r²SCAN, the saddle may have changed its form, as an atom moved 0.57 Å and its energy is 141 meV lower than the stresses account for.", "At some strains the program doubted the state or energy of the saddle (changed_orbitals).", "The series has no value for the saddle at a biaxial strain of +1%, a biaxial strain of +2% and a uniaxial strain of +1%, since the search left this saddle.", "In r²SCAN the migration volume is 3.6 Å³ by the energies at the two pressures, against 6.6 by the stress, so it's unsure or changes quickly with the volume."], "host_crystal": {"space_group": "Ia-3", "a_b_c_Å": {"r²SCAN": [10.157, 10.157, 10.157], "HSE06": [10.139, 10.139, 10.139], "PBEsol": [10.161, 10.161, 10.161], "DD-r²SCAN": [10.079, 10.079, 10.079]}, "volume_per_atom_Å3": {"r²SCAN": 13.1, "HSE06": 13.03, "PBEsol": 13.11, "DD-r²SCAN": 12.8}, "bulk_modulus_GPa": {"r²SCAN": 169, "HSE06": 171, "PBEsol": 159, "DD-r²SCAN": 186}, "elastic_constants_in_r²SCAN_GPa": {"C11": 254, "C12": 127, "C44": 65}, "band_gap_eV": {"r²SCAN": 1.67, "HSE06": 2.64, "PBEsol": 1.04, "DD-r²SCAN": 3.67}, "gap_under_pressure_meV_per_GPa": {"r²SCAN": 33.7, "HSE06": 37.1, "PBEsol": 33.1, "DD-r²SCAN": 35.6}}, "lowest_form": {"charge": 3, "net_spin_μB": 2, "structure_in_r²SCAN": {"point_group_within_0.04_Å": "1", "in_words": "One V lies between the sites, with 6 O at 1.94 to 2.22 Å and 4 In at 2.68 to 2.72 Å. One In has 3 O at 2.06 to 2.07 Å, 3 O at 2.35 to 2.37 Å and 1 V at 2.68 Å, and lies 0.55 Å from a site of In, which in the perfect crystal has 6 neighbours at a mean 2.18 Å. The host's other largest moves are O by 0.36 Å. The largest moments, in μB, are 1.73 on V.", "nearest_atoms_Å": ["In -0.79 -0.75 0.78", "V 0.79 0.75 -0.78", "O 0.86 -1.18 -0.86", "O 0.88 0.85 1.20", "O -1.86 -1.93 -0.53", "O -1.93 0.56 1.89", "O 0.59 0.90 -2.83", "O -1.28 0.88 -0.86", "O 0.53 -1.85 1.93", "O 0.87 2.92 -0.56", "O 3.00 0.54 -0.87", "In 2.28 -0.58 -2.57", "In 2.59 2.23 0.59", "In -0.61 2.59 -2.21"]}, "Bader_charges_and_volumes_in_r²SCAN": "V +1.81 e and 8.0 Å³; In +1.90 e and 12.2 Å³; the perfect host's In +1.96 e and 12.3 Å³; the perfect host's O -1.30 e and 13.6 Å³", "elastic_dipole_eV": {"r²SCAN": [13.5, 11.9, 11.4, -2.3, -2.6, 1.3], "HSE06": [13.1, 11.7, 11.3, -2.3, -2.7, 1.5], "PBEsol": [17.3, 17.3, 16.9, -2.7, -3.1, 2.0], "DD-r²SCAN": [13.7, 12.0, 11.7, -2.4, -2.7, 1.5]}, "relaxation_volume_Å3": {"r²SCAN": 11.6, "HSE06": 11.3, "PBEsol": 17.2, "DD-r²SCAN": 10.7}, "relaxation_volume_with_the_Fermi_level_at_the_conduction_band_Å3": {"r²SCAN": 27.8, "HSE06": 29.1, "PBEsol": 33.2, "DD-r²SCAN": 27.8}}, "saddle": {"charge": 3, "net_spin_μB": 2, "structure_in_r²SCAN": {"point_group_within_0.04_Å": "1", "in_words": "One V lies between the sites, with 4 O at 1.84 to 2.02 Å. One In lies between the sites, with 5 O at 2.03 to 2.34 Å and 1 V at 2.79 Å. A site of In, which in the perfect crystal has 6 neighbours at a mean 2.18 Å, is empty, with 1 O at 1.74 Å, 1 O at 1.91 Å and 4 O at 2.30 to 2.52 Å from its middle. The host's other largest moves are O by 0.51 Å, O by 0.46 Å, O by 0.45 Å and O by 0.35 Å. The largest moments, in μB, are 1.70 on V.", "nearest_atoms_Å": ["In -1.25 -0.34 -0.35", "V 1.40 0.28 0.30", "O 0.65 -1.03 -1.04", "O 1.20 1.60 -0.97", "O 1.39 -1.08 1.56", "O -1.06 1.21 1.27", "O 3.04 0.91 1.19", "O -1.74 1.25 -1.51", "O -1.59 -1.61 1.20", "O -3.39 -0.86 -1.13"]}, "Bader_charges_and_volumes_in_r²SCAN": "V +1.79 e and 9.3 Å³; In +1.82 e and 12.5 Å³", "elastic_dipole_eV": {"r²SCAN": [11.8, 20.9, 25.0, -3.5, 0.9, 5.8], "PBEsol": [13.0, 21.8, 25.3, -2.6, 1.7, 6.2]}, "relaxation_volume_Å3": {"r²SCAN": 18.2, "PBEsol": 20.2}, "relaxation_volume_with_the_Fermi_level_at_the_conduction_band_Å3": {"r²SCAN": 34.4, "PBEsol": 36.1}}, "hop": {"largest_moves_between_its_ends": "V by (-1.3, 1.2, 1.2) Å", "barrier_eV": {"r²SCAN": 1.69, "PBEsol": 1.48}, "migration_dipole_eV": {"r²SCAN": [-0.5, 8.6, 12.7, -3.5, 0.9, 5.8], "PBEsol": [-4.1, 4.7, 8.2, -2.6, 1.7, 6.2]}, "migration_volume_Å3": {"r²SCAN": 6.6, "PBEsol": 2.9}, "slopes_of_the_barrier": {"meV_per_%_of_biaxial_strain": {"(0 0 1)": {"r²SCAN": 46, "PBEsol": 77}, "(0 1 0)": {"r²SCAN": -36, "PBEsol": 6}, "(1 0 0)": {"r²SCAN": -218, "PBEsol": -170}}, "meV_per_%_of_strain_under_uniaxial_stress": {"[1 1 0]": {"r²SCAN": -60, "PBEsol": -57}, "[1 -1 0]": {"r²SCAN": 92, "PBEsol": 109}, "[1 0 -1]": {"r²SCAN": 0, "PBEsol": 24}, "[1 0 1]": {"r²SCAN": -24, "PBEsol": -20}, "[0 1 -1]": {"r²SCAN": -121, "PBEsol": -91}, "[0 1 1]": {"r²SCAN": -28, "PBEsol": -23}}}, "classical_rates_with_an_assumed_prefactor_of_1e13_per_s": {"at_400_°C": {"log10_of_hops_per_s": {"r²SCAN": 0.3, "PBEsol": 1.9}, "factor_at_1_GPa_of_pressure": {"r²SCAN": 0.49, "PBEsol": 0.73}, "range_of_the_methods_in_decades": 1.5}}}, "agreement_of_the_methods": "Each of the defect's volumes and slopes has 2 to 4 methods. Of the 14 that aren't close to zero, they differ on the sign of 2 (the biaxial slope for the barrier on (0 1 0) and the uniaxial slope for the barrier on [1 0 -1]), and their range is a median 20% of the largest size.", "series_in_r²SCAN": {"hydrostatic_pressure": {"volume_change_%": [-1.5, 0.0, 1.5], "pressure_GPa": [2.63, 0.0, -2.44], "lowest_form": {"mean_distance_from_V_to_its_4_nearest_O_Å": [2.012, 2.016, 2.018]}, "saddle": {"mean_distance_from_V_to_its_4_nearest_O_Å": [1.978, 1.922, 1.926]}, "barrier_eV": [1.701, 1.691, 1.588]}, "biaxial_strain_on_(0 0 1)_unless_another_is_named": {"strain_%": [-2.0, -1.0, 0.0, 1.0, 2.0], "stress_GPa": [-5.35, -2.6, 0.0, 2.47, 4.81], "volume_change_per_unit_strain": 1.0, "lowest_form": {"plane": ["(1 0 0)", "(1 0 0)", null, "(0 0 1)", "(0 0 1)"], "mean_distance_from_V_to_its_4_nearest_O_Å": [2.01, 2.013, 2.016, 2.013, 2.008]}, "saddle": {"mean_distance_from_V_to_its_4_nearest_O_Å": [1.98, 1.983, 1.922, null, null]}, "barrier_eV": [1.463, 1.521, 1.691, null, null]}, "uniaxial_stress_along_[1 1 0]_unless_another_is_named": {"strain_%": [-1.0, 0.0, 1.0], "stress_GPa": [-1.76, 0.0, 1.7], "volume_change_per_unit_strain": 0.34, "lowest_form": {"direction": ["[0 1 1]", null, "[1 0 -1]"], "mean_distance_from_V_to_its_4_nearest_O_Å": [2.013, 2.016, 2.014]}, "saddle": {"direction": ["[1 -1 0]", null, null], "mean_distance_from_V_to_its_4_nearest_O_Å": [1.986, 1.922, null]}, "barrier_eV": [1.462, 1.691, null]}}, "run_times": ["r²SCAN relaxation and search for lower states of the perfect supercell, in the DFT code (160 atoms): 91 s on 16 vCPUs (AMD EPYC).", "r²SCAN relaxation and search for lower states, in the DFT code (161 atoms): 465 s on 16 vCPUs (Intel Xeon).", "r²SCAN relaxations and searches for lower states under strain of the perfect supercell, in the DFT code, 7 runs (160 atoms): 135 to 267 s each on 16 vCPUs (AMD EPYC).", "r²SCAN relaxations and searches for lower states under strain, in the DFT code (161 atoms): 2,253 s on 16 vCPUs (Intel Xeon).", "r²SCAN saddle search and search for lower states, in the DFT code (161 atoms): 2,794 s on 16 vCPUs (AMD EPYC).", "r²SCAN saddle searches and searches for lower states under strain, in the DFT code (161 atoms): 13,381 s on 16 vCPUs (AMD EPYC).", "HSE06 relaxation and search for lower states of the perfect supercell, in the DFT code (160 atoms): 33 s on one H200.", "HSE06 relaxation and search for lower states, in the DFT code (161 atoms): 58 s on one H100.", "HSE06 saddle search and search for lower states, in the DFT code, 2 runs (161 atoms): 632 to 708 s each on one H100.", "PBEsol relaxation and search for lower states of the perfect supercell, in the DFT code (160 atoms): 94 s on 8 vCPUs (AMD EPYC).", "PBEsol relaxation and search for lower states, in the DFT code (161 atoms): 578 s on 8 vCPUs (AMD EPYC 9755).", "PBEsol saddle search and search for lower states, in the DFT code (161 atoms): 3,097 s on 8 vCPUs (AMD EPYC 9755).", "DD-r²SCAN relaxation and search for lower states of the perfect supercell, in the DFT code (160 atoms): 50 s on one H100.", "DD-r²SCAN relaxation and search for lower states, in the DFT code (161 atoms): 85 s on one H100.", "DD-r²SCAN saddle search and search for lower states, in the DFT code (161 atoms): 682 s on one H100."]}